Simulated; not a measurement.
{"formula": "Rb2SrCr2O8", "space_group": "R-3m", "property": "electronic permittivity and Born charges", "method": {"name": "HSE06 perturbation theory, with the ions held, on the structure from r²SCAN", "program": "dft", "known_error": "In our tests of HSE06 on 19 crystals without moments, the electronic permittivity was typically 2% from the measured one, and at worst 35% too low."}, "notes": ["The indices and the reflectance, at normal incidence, hold well below the gap and above the vibrations, and the polarisability is by Clausius and Mossotti's relation. A single permittivity is a mean over directions, and the single index and the reflectance follow from the mean electronic permittivity. The principal indices are listed lowest first, and the birefringence is their spread.", "Tensors have x along a and y in the plane of a and b, and a Born tensor is that of the atom at its site's listed position, with a row for each direction of the field. An element's sites are numbered in the structure's order.", "The remaining notes are on the crystal's structure and ground state.", "In a chromate or an alkali metal's vanadate, the gap in r²SCAN can be too wide, as four were by 15 to 23% in our tests."], "caution": "Some of these results are doubtful; see the notes after them.", "structure": {"cell": {"a": 5.718, "c": 21.949}, "sites": [["Rb", "6c", 0, 0, 0.1984], ["Sr", "3a", 0, 0, 0], ["Cr", "6c", 0, 0, 0.3974], ["O", "6c", 0, 0, 0.3235], ["O", "18h", 0.1572, 0.8428, 0.5782]], "relaxed_in": "r²SCAN", "starting_structure": "a calculated one from the Materials Cloud three-dimensional crystals database, as copied in the data set Massive Atomic Diversity"}, "values": {"electronic_permittivity": 2.96, "refractive_index": 1.72, "principal_refractive_indices": [1.682, 1.74, 1.74], "birefringence": 0.059, "reflectance_below_the_gap": 0.07, "electronic_polarisability_Å3_per_formula_unit": 19.6, "electronic_permittivity_tensor": [[3.03, 0, 0], [0, 3.03, 0], [0, 0, 2.83]], "born_charges_e": [{"site": "Rb", "mean": 1.42, "tensor": [[1.28, 0, 0], [0, 1.28, 0], [0, 0, 1.69]]}, {"site": "Sr", "mean": 2.6, "tensor": [[2.98, 0, 0], [0, 2.98, 0], [0, 0, 1.83]]}, {"site": "Cr", "mean": 3.05, "tensor": [[3.24, 0, 0], [0, 3.24, 0], [0, 0, 2.67]]}, {"site": "O1", "mean": -1.19, "tensor": [[-0.64, 0, 0], [0, -0.64, 0], [0, 0, -2.3]]}, {"site": "O2", "mean": -1.52, "tensor": [[-2.3, 0.88, 0.41], [0.88, -1.28, -0.24], [0.42, -0.24, -0.99]]}]}, "ground_state": {"method": "r²SCAN", "program": "dft", "energy_above_hull_meV_per_atom": 0, "magnetic_order": "none"}, "notes_on_the_results": {"notes": ["The structure's stability wasn't tested in HSE06. In r²SCAN a vibration at Γ is imaginary, at 57i cm⁻¹."]}, "run_times": {"this_property": ["HSE06 single point (13 atoms, 16 k-points): 7 s on 16 vCPUs (AMD EPYC).", "HSE06 DFPT permittivity and Born charges with their ground state (13 atoms, 16 k-points, further k-points of its own for the field's response): 28 s on 16 vCPUs (AMD EPYC).", "Together these used 9.3 vCPU-minutes."]}}